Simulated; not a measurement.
{"formula": "Cu5AgAl6", "space_group": "P2/m", "property": "optical response and colour of a metal", "method": {"name": "r²SCAN", "program": "dft", "known_error": "In our tests on 21 metals, its reflectance near 633 nm missed the measured one by 4 percentage points in the median, but by 19 to 28 in copper, TiN and AuAl₂, and in an earlier test by 38 in VN."}, "notes": ["The spectrum is that of independent particles, without local fields or spin–orbit coupling. The free electrons' damping isn't calculated, but taken as 0.1 eV. The transitions between bands are smeared by 0.1 eV, and their lifetimes, which would smooth peaks and dips, are left out.", "A reflectance is a flat surface's at normal incidence, and the colour is that of its mirror reflection in daylight. They and ε are means over polarisations. The film is free-standing and has that mean ε, and the sunlight is AM1.5G. The sphere is far smaller than the wavelength, and a value for a range is a mean over photon energy.", "r²SCAN puts the filled d bands of Cu too high, so any transitions from them begin too low, in a true metal by some tenths of an eV.", "The lowest plasmon is taken as the first energy at which ε₁ rises through zero with an ε₂ under 2, or under 5 if that zero is sharp. The strongest peak of energy loss can lie far higher. Over 8 eV ε₁ often grazes zero, so the plasmon can be many eV wide, and another zero could have counted. Its energy hasn't been tested against measurement."], "caution": "The crystal's structure or ground state is in some doubt; see the notes after the results.", "structure": {"cell": {"a": 4.529, "b": 5.548, "c": 6.664, "beta": 103.26}, "sites": [["Cu", "1a", 0, 0, 0], ["Cu", "2m", 0.2448, 0, 0.6712], ["Cu", "2n", 0.2548, 0.5, 0.6647], ["Ag", "1b", 0, 0.5, 0], ["Al", "2j", 0.5, 0.2417, 0], ["Al", "4o", 0.2441, 0.2459, 0.3442]], "relaxed_in": "r²SCAN", "starting_structure": "a calculated one from the Alexandria database"}, "values": {"unscreened_plasma_energy_of_free_electrons_eV": 5.93, "least_unscreened_plasma_energy_over_polarisations_eV": 5.63, "polarisation_of_plasmon_and_onset": "in the direction in which the crystal conducts best", "lowest_plasmon_eV": 16.39, "interband_onset_eV": null, "reflectance_percent": {"450 nm": 74, "550 nm": 72, "633 nm": 71, "650 nm": 70}, "permittivity_at_633_nm": {"ε1": -14, "ε2": 41}, "interband_ε2": {"0.5 eV": 57, "0.75 eV": 37, "1 eV": 47, "1.25 eV": 47, "1.5 eV": 46, "2 eV": 40, "3 eV": 14, "5 eV": 5.9}, "plasmonic_quality_−ε1/ε2_at_633_nm": 0.33, "colour_CIELAB": {"L*": 88, "a*": 0, "b*": -2, "C*": 2}, "sunlight_absorbed_by_an_opaque_piece_percent": 28, "daylight_through_a_10_nm_film_percent": 10, "width_of_hyperbolic_range_eV": 0.0, "absorption_of_a_small_sphere_in_water_um2_per_um3": {"400 to 700 nm": 7.7, "700 to 1350 nm": 3.0}, "mean_interband_ε2_from_800_to_2500_nm": 45}, "ground_state": {"method": "r²SCAN", "program": "dft", "energy_above_hull_meV_per_atom": 84, "magnetic_order": "none"}, "notes_on_the_results": {"notes": ["The free electrons' plasma energy is 5.93 eV (6.5 at 45° from c, 5.6 along b and 5.6 at 32° from a). The plasmon is given for light polarised in the direction in which the crystal conducts best. With the transitions between bands, the lowest plasmon lies at 16.39 eV, where that polarisation's ε₁ rises through zero and ε₂, with the free electrons' part, is 0.56.", "Up to 8 eV, the mean ε₂ of the transitions between bands has a local peak of 48 at 1.2 eV. For light polarised in the direction in which the crystal conducts best, the ε₂ of the transitions between bands is already over 1 at 0.3 eV, the lowest energy that is looked at, so no onset is given. A clear window, in which it stays under 1 just above the plasmon, is looked for only where the plasmon lies under 5 eV.", "At 633 nm, depending on the polarisation, the reflectance runs from 70 to 72%, a contrast of 2 points.", "The absorption of a small sphere of it in water has no strong, clear peak between 0.5 and 5 eV, but rises to 91 μm² per μm³ by 5 eV. The sphere's plasmon needs ε₁ near −3.5 and a small ε₂.", "From 1.16 eV to 1.73 eV, ε₁ is negative for one polarisation and positive for another, and that is the widest of several such stretches. But to count as hyperbolic it has to be larger in size than ε₂ in both, and no such range is 0.05 eV wide. Within that stretch it comes nearest at 1.40 eV, where ε is −15 + 52i nearly perpendicular to the ab plane and 7.6 + 42i at 8° from a.", "The remaining notes are on the crystal's structure and ground state.", "The crystal's relaxation moved far from the starting structure."]}, "run_times": {"this_property": ["r²SCAN single point with independent-particle optics (12 atoms, 350 k-points, 175-point k-mesh for the optics, 120 bands, k·p interpolation between the k-points): 38 s on 16 vCPUs (AMD EPYC)."]}}